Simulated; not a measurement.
{"material": "amorphous Ge₀.₉Ga₀.₁O₁.₉₅ on monolayer WSe₂", "family": "amorphous insulators on monolayer channels", "design": {"channel": "WSe2", "host": "Ge", "guest": "Ga", "share": 0.1, "nitrogen": 0}, "what": "one periodic stack of amorphous Ge₀.₉Ga₀.₁O₁.₉₅ and monolayer WSe₂, with two interfaces", "formula": "Ga4W12Ge40H8O90Se24", "method": "A stack is periodic, with one perfect trigonal prismatic sheet of 12 formula units between the two faces of a film of the insulator. The film was melted and quenched alone by the learned potential PET-MAD, with every mass set to 25 u, and four hydrogens on each face, which extra anions balance (two H₂O in an oxide). Restraints kept it within 21 Å, the anions apart, and each hydrogen on an anion near its face. That potential, with D3's dispersion, laid the sheet on the film and set the stack's height. Then r²SCAN+rVV10 relaxed its atoms for up to about eight steps at Γ, and r²SCAN at one other k-point lined up the sheet and the film's middle by the potentials at their atoms. The insulator's edges are medians over 6 cells of the glass alone, which PET-MAD quenched and r²SCAN relaxed. They are from PBE0 with 1/ε∞ of exact exchange, in one snapshot of PET-MAD's zero-point and 300 K vibrations. The sheet is cut from the 2H crystal, as r²SCAN+rVV10 relaxes that. Its edges are the free sheet's in HSE06, each moved as spin–orbit coupling moves r²SCAN's. The code is our DFT code, but for the crystal, the spin–orbit shifts and the glass's ε∞, which are VASP's.", "check_against_measurements": {"summary": "This method failed its check, against 20 barriers for holes by photoemission on MoS₂ and WS₂ of one or more layers. A change of insulator was 1.31 eV off (root mean square), where 0.5 was allowed and predicting no change gives 1.28. The values were 1.0 eV off, and the worst, one each of TiO₂ and ZnO, 2.5 eV. Three changes of channel on silica were 0.95 eV off, against 0.57. Six conduction edges by internal photoemission were from 0.4 eV too low to 1.4 eV too high. These figures are from before hydrogen was tethered to the anions in the melt. The channel's gap, which the barrier for electrons subtracts, is unchecked, as are the density, the permittivity and the bonds.", "properties": {}}, "caveats": ["The barriers rest on the dipoles of the film's faces, which the potential and the assumed amount of hydrogen set, and the standard errors leave that out. The potential feels no long-range field, and nothing keeps a film unpolarised. So a stack's barriers are for the film's middle, between faces whose own can differ by 2 eV. An insulator that is grown on a sheet may meet it quite differently, and its screening of the sheet's gap isn't included.", "A stack has a gap if r²SCAN gives it over 0.3 eV at its one k-point. The others are averaged in, and the mean is unsound if they are the majority.", "By our own rule, a cell is partly crystallised if its cations' strongest Bragg peak is over half a perfect crystal's. Glassy ones have 0.15 to 0.4 of it, and some lie between.", "The hybrid's gaps of these glasses can miss those of real films by about 2 eV either way. Silica's is 9.9 eV against a measured 8.9 (Afanas'ev and Stesmans, 2000).", "The quick quench leaves defects in some films, such as molecules of water, or silicon with under four anions."], "this_stack": {"electron_barrier_ev": -1.107, "hole_barrier_ev": 5.971, "r2scan_gap_at_one_k_point_ev": 0.611}, "mean_of_all_stacks": {"electron_barrier_ev": -0.31, "hole_barrier_ev": 5.174, "percent_with_a_gap": 93.75}, "partly_crystallised": false, "strongest_bragg_peak_of_the_cations": 0.224, "closest_pair_across_without_hydrogen": {"atoms": "Se–O", "angstrom": 2.93}, "hydrogens_on_no_anion": 0, "quench_ps": 15.3, "structure_from_learned_potential": {"lattice_angstrom": [[11.424, 0.0, 0.0], [-5.712, 9.894, 0.0], [0.0, 0.0, 27.671]], "sites_fractional": [["W", 0.1797, 0.6809, 0.0627], ["Se", 0.847, 0.3483, 0.0028], ["Se", 0.848, 0.3479, 0.1229], ["W", 0.347, 0.0152, 0.0632], ["Se", 0.0137, 0.6814, 0.0025], ["Se", 0.0142, 0.6822, 0.1231], ["W", 0.1824, 0.1813, 0.062], ["Se", 0.8481, 0.848, 0.0019], ["Se", 0.8473, 0.8489, 0.1227], ["W", 0.3476, 0.5145, 0.0622], ["Se", 0.0144, 0.1817, 0.0022], ["Se", 0.0157, 0.1818, 0.1208], ["W", 0.5136, 0.8476, 0.0622], ["Se", 0.1811, 0.5157, 0.0019], ["Se", 0.1814, 0.5147, 0.1225], ["W", 0.5147, 0.3492, 0.0637], ["Se", 0.1818, 0.0142, 0.0024], ["Se", 0.1804, 0.0158, 0.1229], ["W", 0.6819, 0.6814, 0.0622], ["Se", 0.3493, 0.3484, 0.0024], ["Se", 0.3464, 0.3483, 0.1228], ["W", 0.8464, 0.0137, 0.062], ["Se", 0.5147, 0.6814, 0.0021], ["Se", 0.5146, 0.6807, 0.1217], ["W", 0.6806, 0.1814, 0.063], ["Se", 0.3461, 0.8478, 0.0029], ["Se", 0.3468, 0.8477, 0.1223], ["W", 0.8478, 0.5153, 0.063], ["Se", 0.514, 0.1834, 0.0044], ["Se", 0.5145, 0.1817, 0.1234], ["W", 0.0141, 0.8483, 0.0626], ["Se", 0.6807, 0.5137, 0.0028], ["Se", 0.6818, 0.5163, 0.1234], ["W", 0.0146, 0.3495, 0.0622], ["Se", 0.6797, 0.0149, 0.0023], ["Se", 0.6798, 0.0133, 0.1222], ["O", 0.3676, 0.7402, 0.4173], ["O", 0.9756, 0.4517, 0.3033], ["O", 0.0222, 0.3415, 0.3904], ["O", 0.4374, 0.3784, 0.31], ["Ge", 0.331, 0.1317, 0.5463], ["Ge", 0.3569, 0.0565, 0.2537], ["Ge", 0.217, 0.9101, 0.6325], ["O", 0.7095, 0.6877, 0.7969], ["O", 0.8881, 0.9131, 0.6239], ["Ge", 0.3691, 0.7665, 0.4803], ["O", 0.7205, 0.4057, 0.8023], ["Ge", 0.1773, 0.2726, 0.5628], ["O", 0.2437, 0.1197, 0.8168], ["O", 0.2264, 0.7079, 0.8344], ["Ge", 0.6536, 0.2501, 0.5409], ["O", 0.9663, 0.6195, 0.5159], ["Ge", 0.0655, 0.2705, 0.6647], ["Ge", 0.6668, 0.9214, 0.8434], ["O", 0.0588, 0.8269, 0.4426], ["O", 0.3566, 0.4115, 0.6979], ["Ge", 0.3431, 0.4616, 0.2995], ["O", 0.3945, 0.2098, 0.2266], ["O", 0.5242, 0.3208, 0.3961], ["Ge", 0.8005, 0.5243, 0.6699], ["O", 0.0482, 0.4952, 0.5705], ["O", 0.5922, 0.9271, 0.6871], ["Ge", 0.6151, 0.0238, 0.4312], ["O", 0.3567, 0.4891, 0.4279], ["Ge", 0.8023, 0.2829, 0.6327], ["Ga", 0.0334, 0.8679, 0.2735], ["O", 0.6383, 0.1626, 0.7368], ["Ge", 0.6452, 0.9654, 0.54], ["O", 0.4777, 0.3109, 0.7565], ["O", 0.6054, 0.7601, 0.4161], ["O", 0.6195, 0.4075, 0.6708], ["O", 0.3828, 0.839, 0.3077], ["O", 0.2161, 0.0227, 0.5895], ["O", 0.5068, 0.1428, 0.823], ["Ge", 0.3633, 0.2884, 0.8105], ["Ge", 0.4394, 0.6456, 0.3953], ["O", 0.8631, 0.4125, 0.6756], ["O", 0.333, 0.6199, 0.7572], ["Ga", 0.2546, 0.9463, 0.4575], ["O", 0.6654, 0.9315, 0.2793], ["O", 0.2176, 0.9262, 0.8863], ["O", 0.1684, 0.3557, 0.5108], ["O", 0.7599, 0.9094, 0.5365], ["O", 0.3962, 0.6474, 0.5118], ["O", 0.7023, 0.9681, 0.7816], ["O", 0.7761, 0.3624, 0.5815], ["Ge", 0.013, 0.3297, 0.3261], ["O", 0.5632, 0.9921, 0.3721], ["O", 0.9267, 0.9459, 0.2634], ["Ge", 0.2778, 0.4993, 0.4803], ["O", 0.1693, 0.7554, 0.6079], ["O", 0.937, 0.678, 0.2712], ["O", 0.8938, 0.1593, 0.3165], ["O", 0.3762, 0.9659, 0.6584], ["O", 0.2869, 0.846, 0.5014], ["O", 0.1065, 0.9038, 0.6779], ["O", 0.1087, 0.9093, 0.3348], ["O", 0.658, 0.3581, 0.4941], ["O", 0.8468, 0.621, 0.7225], ["O", 0.6076, 0.6245, 0.7096], ["O", 0.0309, 0.1194, 0.5522], ["O", 0.1769, 0.3495, 0.6167], ["O", 0.0666, 0.0653, 0.8972], ["Ge", 0.5285, 0.9816, 0.6398], ["O", 0.7185, 0.1384, 0.5338], ["O", 0.7904, 0.1012, 0.4347], ["Ge", 0.7678, 0.7139, 0.7389], ["O", 0.2779, 0.3734, 0.7956], ["O", 0.0744, 0.1316, 0.6862], ["O", 0.8572, 0.1254, 0.2167], ["O", 0.4858, 0.3781, 0.8545], ["O", 0.4499, 0.7586, 0.2205], ["O", 0.8653, 0.6241, 0.6192], ["O", 0.7646, 0.322, 0.4015], ["Ge", 0.0086, 0.8034, 0.3784], ["O", 0.4609, 0.0285, 0.9166], ["Ge", 0.5833, 0.4237, 0.3441], ["Ge", 0.4019, 0.9613, 0.3506], ["O", 0.335, 0.2841, 0.5591], ["O", 0.6697, 0.3103, 0.8976], ["Ge", 0.5054, 0.8962, 0.2611], ["O", 0.9935, 0.8498, 0.8286], ["Ge", 0.9154, 0.9518, 0.5632], ["Ge", 0.5855, 0.1399, 0.8782], ["Ge", 0.3731, 0.7458, 0.8012], ["Ge", 0.0253, 0.497, 0.5092], ["O", 0.1705, 0.3531, 0.309], ["Ge", 0.8959, 0.5498, 0.3127], ["Ge", 0.6636, 0.4341, 0.8599], ["O", 0.4058, 0.6095, 0.3347], ["O", 0.7709, 0.6585, 0.4614], ["O", 0.5278, 0.896, 0.5866], ["Ge", 0.2683, 0.451, 0.7421], ["Ge", 0.9875, 0.9571, 0.6762], ["O", 0.7182, 0.4312, 0.312], ["Ge", 0.5896, 0.9875, 0.7445], ["O", 0.1657, 0.5663, 0.47], ["Ge", 0.8797, 0.2784, 0.4259], ["O", 0.7622, 0.5936, 0.8829], ["O", 0.4093, 0.0925, 0.3153], ["O", 0.4866, 0.1459, 0.5592], ["O", 0.3664, 0.5007, 0.2385], ["O", 0.9655, 0.8471, 0.5349], ["O", 0.1106, 0.3838, 0.7139], ["O", 0.9077, 0.3455, 0.4841], ["Ge", 0.6215, 0.2893, 0.4356], ["Ga", 0.0062, 0.6252, 0.5893], ["O", 0.6328, 0.5845, 0.3663], ["Ge", 0.9308, 0.7367, 0.4875], ["Ga", 0.8168, 0.7548, 0.8494], ["Ge", 0.125, 0.9902, 0.8556], ["Ge", 0.5212, 0.4492, 0.7064], ["O", 0.1919, 0.9363, 0.2386], ["Ge", 0.7258, 0.7111, 0.4076], ["O", 0.9031, 0.2097, 0.6404], ["O", 0.6364, 0.1538, 0.6353], ["O", 0.4981, 0.7821, 0.8449], ["O", 0.6935, 0.0745, 0.8704], ["O", 0.2899, 0.9217, 0.397], ["O", 0.5396, 0.117, 0.4524], ["O", 0.9417, 0.6275, 0.3716], ["O", 0.776, 0.8828, 0.8734], ["Ge", 0.5985, 0.2543, 0.7763], ["Ge", 0.8422, 0.0349, 0.2703], ["O", 0.2749, 0.0942, 0.4871], ["O", 0.8693, 0.8821, 0.7225], ["O", 0.8737, 0.8383, 0.3831], ["O", 0.4255, 0.8951, 0.7681], ["O", 0.4767, 0.0135, 0.2292], ["O", 0.5534, 0.9057, 0.4826], ["H", 0.403, 0.598, 0.2333], ["H", 0.421, 0.2792, 0.2512], ["H", 0.9391, 0.1441, 0.2003], ["H", 0.3755, 0.7535, 0.2021], ["H", 0.2095, 0.8479, 0.8691], ["H", 0.1472, 0.6645, 0.814], ["H", 0.9696, 0.0263, 0.8922], ["H", 0.3677, 0.9983, 0.9047]]}, "structure_after_r2scan": {"lattice_angstrom": [[11.424, 0.0, 0.0], [-5.712, 9.894, 0.0], [0.0, 0.0, 27.671]], "sites_fractional": [["W", 0.1687, 0.6604, 0.0608], ["Se", 0.8361, 0.3282, 0.0004], ["Se", 0.8366, 0.3284, 0.1215], ["W", 0.3362, 0.9951, 0.0613], ["Se", 0.0025, 0.6612, 0.0004], ["Se", 0.0026, 0.6619, 0.1212], ["W", 0.1716, 0.1618, 0.0602], ["Se", 0.8372, 0.8282, 0.9997], ["Se", 0.8365, 0.8286, 0.1208], ["W", 0.3358, 0.4942, 0.0602], ["Se", 0.003, 0.1621, 0.0005], ["Se", 0.0041, 0.1611, 0.1193], ["W", 0.5029, 0.8279, 0.0603], ["Se", 0.1692, 0.495, 0.0], ["Se", 0.1701, 0.4946, 0.1212], ["W", 0.5029, 0.3299, 0.0617], ["Se", 0.1713, 0.9951, 0.0003], ["Se", 0.1695, 0.9956, 0.1213], ["W", 0.6707, 0.6616, 0.0602], ["Se", 0.3374, 0.3284, 0.9999], ["Se", 0.3353, 0.3288, 0.1214], ["W", 0.8348, 0.9936, 0.0601], ["Se", 0.5034, 0.6614, 0.9998], ["Se", 0.5034, 0.6603, 0.1201], ["W", 0.6702, 0.1617, 0.0611], ["Se", 0.3347, 0.8274, 0.0009], ["Se", 0.3356, 0.827, 0.1208], ["W", 0.8359, 0.4945, 0.0609], ["Se", 0.503, 0.1641, 0.0023], ["Se", 0.5038, 0.1625, 0.1216], ["W", 0.0037, 0.829, 0.0606], ["Se", 0.6691, 0.4938, 0.0006], ["Se", 0.6704, 0.4963, 0.1216], ["W", 0.0029, 0.3295, 0.0606], ["Se", 0.6687, 0.9951, 0.9999], ["Se", 0.669, 0.9937, 0.1211], ["O", 0.3714, 0.7445, 0.4178], ["O", 0.983, 0.4609, 0.3062], ["O", 0.0285, 0.3494, 0.3921], ["O", 0.4402, 0.3834, 0.3119], ["Ge", 0.333, 0.1361, 0.5464], ["Ge", 0.366, 0.0655, 0.2543], ["Ge", 0.2189, 0.9154, 0.6325], ["O", 0.7094, 0.6899, 0.7985], ["O", 0.8923, 0.9168, 0.6237], ["Ge", 0.3739, 0.7728, 0.4805], ["O", 0.7185, 0.4073, 0.8033], ["Ge", 0.1787, 0.2765, 0.5628], ["O", 0.24, 0.1227, 0.8126], ["O", 0.2239, 0.7169, 0.8311], ["Ge", 0.6564, 0.2557, 0.5418], ["O", 0.9689, 0.6228, 0.5171], ["Ge", 0.0669, 0.2729, 0.6653], ["Ge", 0.6645, 0.9233, 0.8436], ["O", 0.0639, 0.8293, 0.4435], ["O", 0.3593, 0.4171, 0.6974], ["Ge", 0.3476, 0.4678, 0.2998], ["O", 0.4031, 0.2184, 0.2276], ["O", 0.5315, 0.3342, 0.3983], ["Ge", 0.8018, 0.5292, 0.6714], ["O", 0.0506, 0.4993, 0.572], ["O", 0.5971, 0.9339, 0.6867], ["Ge", 0.6204, 0.031, 0.4319], ["O", 0.3585, 0.4933, 0.4286], ["Ge", 0.8042, 0.2879, 0.6339], ["Ga", 0.0408, 0.8782, 0.2751], ["O", 0.6412, 0.1666, 0.7377], ["Ge", 0.6488, 0.9717, 0.5406], ["O", 0.4783, 0.3143, 0.7562], ["O", 0.6071, 0.76, 0.4187], ["O", 0.622, 0.4132, 0.6709], ["O", 0.3901, 0.8439, 0.3082], ["O", 0.2183, 0.0302, 0.5903], ["O", 0.4998, 0.1438, 0.8228], ["Ge", 0.3622, 0.2911, 0.8107], ["Ge", 0.443, 0.6496, 0.3958], ["O", 0.8655, 0.4177, 0.6764], ["O", 0.3314, 0.6261, 0.755], ["Ga", 0.2594, 0.9513, 0.457], ["O", 0.6721, 0.9414, 0.2812], ["O", 0.2156, 0.9336, 0.8842], ["O", 0.1693, 0.3633, 0.512], ["O", 0.7634, 0.9156, 0.5371], ["O", 0.3973, 0.6523, 0.5126], ["O", 0.7017, 0.964, 0.7808], ["O", 0.779, 0.3678, 0.5825], ["Ge", 0.018, 0.3359, 0.3274], ["O", 0.5698, 0.9975, 0.3731], ["O", 0.9298, 0.9511, 0.2681], ["Ge", 0.2798, 0.5051, 0.4806], ["O", 0.1705, 0.7625, 0.6064], ["O", 0.9425, 0.6874, 0.275], ["O", 0.8976, 0.1663, 0.3195], ["O", 0.3782, 0.9711, 0.6579], ["O", 0.2935, 0.8537, 0.5019], ["O", 0.1091, 0.9078, 0.6783], ["O", 0.1145, 0.9171, 0.3373], ["O", 0.6607, 0.3635, 0.4953], ["O", 0.8498, 0.6259, 0.7238], ["O", 0.6098, 0.6267, 0.7109], ["O", 0.0328, 0.1236, 0.551], ["O", 0.1781, 0.3508, 0.6171], ["O", 0.0808, 0.0891, 0.8939], ["Ge", 0.5307, 0.9864, 0.6403], ["O", 0.7214, 0.1444, 0.5347], ["O", 0.7953, 0.1074, 0.4366], ["Ge", 0.7688, 0.7171, 0.7411], ["O", 0.2829, 0.3825, 0.7952], ["O", 0.0755, 0.1337, 0.686], ["O", 0.8737, 0.1446, 0.2208], ["O", 0.4845, 0.3824, 0.8541], ["O", 0.4601, 0.764, 0.2213], ["O", 0.8682, 0.6294, 0.6207], ["O", 0.7694, 0.3273, 0.4028], ["Ge", 0.0106, 0.8081, 0.3793], ["O", 0.4568, 0.0096, 0.9127], ["Ge", 0.5881, 0.4304, 0.3444], ["Ge", 0.4089, 0.9666, 0.3503], ["O", 0.3365, 0.2889, 0.5578], ["O", 0.6614, 0.3066, 0.898], ["Ge", 0.5124, 0.9021, 0.2607], ["O", 0.9874, 0.8568, 0.8286], ["Ge", 0.919, 0.956, 0.5632], ["Ge", 0.5791, 0.1369, 0.8782], ["Ge", 0.3715, 0.7515, 0.7998], ["Ge", 0.0285, 0.5006, 0.5105], ["O", 0.1762, 0.3597, 0.3116], ["Ge", 0.8998, 0.5555, 0.3144], ["Ge", 0.6612, 0.4344, 0.8615], ["O", 0.412, 0.6162, 0.3353], ["O", 0.7739, 0.659, 0.462], ["O", 0.5304, 0.9014, 0.5868], ["Ge", 0.2719, 0.4574, 0.7417], ["Ge", 0.9886, 0.959, 0.6769], ["O", 0.7224, 0.4347, 0.3132], ["Ge", 0.5931, 0.9916, 0.745], ["O", 0.167, 0.5716, 0.4707], ["Ge", 0.8853, 0.2842, 0.427], ["O", 0.762, 0.5942, 0.8836], ["O", 0.4186, 0.1009, 0.3167], ["O", 0.4889, 0.1515, 0.5599], ["O", 0.372, 0.5054, 0.2392], ["O", 0.9672, 0.8502, 0.5348], ["O", 0.1128, 0.3866, 0.7137], ["O", 0.9098, 0.3499, 0.4856], ["Ge", 0.6265, 0.2965, 0.4364], ["Ga", 0.0069, 0.6289, 0.59], ["O", 0.6403, 0.5934, 0.3652], ["Ge", 0.9344, 0.7395, 0.4876], ["Ga", 0.8137, 0.7569, 0.8523], ["Ge", 0.1229, 0.9974, 0.8541], ["Ge", 0.5225, 0.4512, 0.7078], ["O", 0.1998, 0.9445, 0.2419], ["Ge", 0.7294, 0.7145, 0.4085], ["O", 0.9048, 0.2142, 0.6407], ["O", 0.638, 0.159, 0.6351], ["O", 0.4953, 0.7839, 0.8432], ["O", 0.6932, 0.081, 0.8656], ["O", 0.2979, 0.9254, 0.3975], ["O", 0.5442, 0.1237, 0.453], ["O", 0.9394, 0.6313, 0.374], ["O", 0.7708, 0.8839, 0.8746], ["Ge", 0.5976, 0.2556, 0.7775], ["Ge", 0.8488, 0.0442, 0.2717], ["O", 0.2761, 0.0963, 0.4875], ["O", 0.8693, 0.8841, 0.7224], ["O", 0.8787, 0.8464, 0.387], ["O", 0.4267, 0.9003, 0.766], ["O", 0.4841, 0.021, 0.2304], ["O", 0.5579, 0.9118, 0.4832], ["H", 0.4087, 0.6026, 0.2328], ["H", 0.431, 0.2891, 0.2517], ["H", 0.932, 0.137, 0.197], ["H", 0.4006, 0.7677, 0.1969], ["H", 0.206, 0.8538, 0.8677], ["H", 0.1438, 0.67, 0.8113], ["H", 0.9833, 0.0483, 0.8968], ["H", 0.3646, 0.9936, 0.9055]]}, "definitions": "The barrier for holes is the channel's valence edge less the insulator's, and that for electrons is the insulator's conduction edge less the channel's. By our own rule, the glass's valence edge passes over one filled level for every 20 anions, which in oxides usually puts it 0.2 to 0.7 eV under the highest, and with nitrogen can put it further. Its conduction edge passes over up to as many empty levels that are spread over fewer than ten atoms.", "run_times": ["r²SCAN and HSE06 on the channel in our DFT code, 2 runs (3 to 12 atoms): 24 to 45 s each on 16 vCPUs (AMD EPYC, Intel Xeon).", "melt, quench and vibrations of the glass with PET-MAD, 6 runs (115 atoms): 2,161 to 2,364 s each on 4 vCPUs (AMD EPYC).", "r²SCAN relaxation of the glass in our DFT code, 6 runs (115 atoms): 174 to 769 s each on 16 vCPUs (AMD EPYC, Intel Xeon).", "levels of the glass in our DFT code, once with HSE06 and twice with dielectric-dependent PBE0, 6 runs (115 atoms): 509 to 985 s each on 16 vCPUs (AMD EPYC, Intel Xeon).", "melt and quench of the film with PET-MAD, 16 runs (142 atoms): 1,406 to 2,376 s each on 4 vCPUs (AMD EPYC, Intel Xeon).", "relaxation of the sheet on the film with PET-MAD and D3, 16 runs (178 atoms): 425 to 786 s each on 4 vCPUs (AMD EPYC).", "r²SCAN+rVV10 relaxation of the stack in our DFT code, 16 runs (178 atoms): 83 to 462 s each on 16 vCPUs (AMD EPYC, Intel Xeon)."]}